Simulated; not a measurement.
{"formula": "InAl", "space_group": "P2_1/m", "property": "plasma frequency and Fermi velocity", "method": {"name": "r²SCAN", "program": "The DFT code and BoltzTraP2 26.3.1", "known_error": "In our tests on 28 metals, its plasma frequencies missed the measured ones by 13% in the median and were mostly too high, most of all in the magnets Fe and FeSn, at 1.7 and 2.6 times the measured."}, "notes": ["BoltzTraP2 interpolated the bands from 4875 irreducible k-points. The sums over the Fermi surface are at 300 K, without spin–orbit coupling. The plasma frequency is Drude's, unscreened. All electrons are taken to have one mean free path λ, which isn't calculated. Correlations that make electrons heavier are left out."], "structure": {"cell": {"a": 3.033, "b": 3.069, "c": 9.219, "beta": 98.64}, "sites": [["In", "2e", 0.0816, 0.25, 0.1556], ["Al", "2e", 0.2964, 0.25, 0.5988]], "relaxed_in": "r²SCAN", "starting_structure": "a calculated one from the Alexandria database"}, "values": {"plasma_frequency_eV": 10.16, "rms_fermi_velocity_1e5_m_per_s": 14.5, "resistivity_times_mean_free_path_1e-16_ohm_m2": 7.25, "lowest_plasma_frequency_eV": 9.73, "highest_plasma_frequency_eV": 10.91, "resistivity_times_mean_free_path_along_best_axis_1e-16_ohm_m2": 6.25, "resistivity_times_mean_free_path_along_worst_axis_1e-16_ohm_m2": 7.93}, "ground_state": {"method": "r²SCAN", "program": "dft", "energy_above_hull_meV_per_atom": 114, "magnetic_order": "none"}, "notes_on_the_results": {"notes": ["The plasma frequency is 10.91 eV along b, 9.80 at 17° from [101] and 9.73 at 27° from a, with a root mean square of 10.16. On their own k-mesh, these sums have 0.40 states per eV and atom at the Fermi level.", "The resistivity times λ is 6.25 × 10⁻¹⁶ Ω m² along b, 7.82 at 19° from the normal to the bc plane and 7.93 at 19° from c, with a harmonic mean of 7.25."]}, "run_times": {"this_property": ["r²SCAN single point with band energies, 4 runs (4 atoms, 572 k-points): from 15 s to 26 s (both of those: bands at 320 k-points) on 4 vCPUs (Intel Xeon), summing to 86 s.", "r²SCAN single point with band energies, 4 runs (4 atoms, 572 k-points): from 4 s (bands at 660 k-points) to 18 s (bands at 2,438 k-points) on 16 vCPUs, summing to 42 s.", "BoltzTraP2, band interpolation and Boltzmann transport, 3 runs (4 atoms): from 11 s (5 bands, 248 irreducible k-points) to 15 s (5 bands, 1,748 irreducible k-points) on 4 vCPUs (Intel Xeon), summing to 37 s.", "BoltzTraP2, band interpolation and Boltzmann transport (4 atoms, 6 bands, 4,875 irreducible k-points): 59 s on 32 vCPUs (AMD EPYC).", "Together these used 51 vCPU-minutes."]}}